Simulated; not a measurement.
{"formula": "IrPd2Ga8", "space_group": "C2/m", "property": "plasma frequency and Fermi velocity", "method": {"name": "r²SCAN", "program": "The DFT code and BoltzTraP2 26.3.1", "known_error": "In our tests on 28 metals, its plasma frequencies missed the measured ones by 13% in the median and were mostly too high, most of all in the magnets Fe and FeSn, at 1.7 and 2.6 times the measured."}, "notes": ["BoltzTraP2 interpolated the bands from 913 irreducible k-points. The sums over the Fermi surface are at 300 K, without spin–orbit coupling. The plasma frequency is Drude's, unscreened. All electrons are taken to have one mean free path λ, which isn't calculated. Correlations that make electrons heavier are left out."], "structure": {"cell": {"a": 17.233, "b": 4.048, "c": 5.285, "beta": 101.81}, "sites": [["Ir", "2a", 0, 0, 0], ["Pd", "4i", 0.3053, 0, 0.3767], ["Ga", "4i", 0.1151, 0, 0.7819], ["Ga", "4i", 0.1353, 0, 0.31], ["Ga", "4i", 0.2843, 0, 0.8696], ["Ga", "4i", 0.4839, 0, 0.7149]], "relaxed_in": "r²SCAN", "starting_structure": "a calculated one from the Alexandria database"}, "values": {"plasma_frequency_eV": 4.86, "rms_fermi_velocity_1e5_m_per_s": 6.9, "resistivity_times_mean_free_path_1e-16_ohm_m2": 15.9, "lowest_plasma_frequency_eV": 3.98, "highest_plasma_frequency_eV": 5.81, "resistivity_times_mean_free_path_along_best_axis_1e-16_ohm_m2": 12.5, "resistivity_times_mean_free_path_along_worst_axis_1e-16_ohm_m2": 20.9}, "ground_state": {"method": "r²SCAN", "program": "dft", "energy_above_hull_meV_per_atom": 63, "magnetic_order": "none"}, "notes_on_the_results": {"notes": ["The plasma frequency is 5.81 eV along b, 4.62 at 16° from c and 3.98 at 16° from the normal to the bc plane, with a root mean square of 4.86. On their own k-mesh, these sums have 0.31 states per eV and atom at the Fermi level.", "The resistivity times λ is 12.5 × 10⁻¹⁶ Ω m² along b, 16.5 at 22° from c and 20.9 at 16° from [101], with a harmonic mean of 15.9."]}, "run_times": {"this_property": ["r²SCAN single point with band energies, 5 runs (11 atoms, 240 k-points): from 18 s to 54 s (both of those: bands at 320 k-points) on 16 vCPUs, summing to 2.3 min.", "BoltzTraP2, band interpolation and Boltzmann transport, 3 runs (11 atoms, 7 bands): from 6 s (137 irreducible k-points) to 10 s (913 irreducible k-points) on 4 vCPUs (AMD EPYC), summing to 23 s.", "Together these used 39 vCPU-minutes."]}}